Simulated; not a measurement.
{"formula": "SrLaCoFeO6", "space_group": "Cm", "property": "effective masses", "method": {"name": "r²SCAN+U without spin–orbit coupling or phonons, as the bare bands' conductivity masses, averaged over each edge's carriers at 300 K", "program": "The DFT code and BoltzTraP2 26.3.1", "known_error": "We have no test on magnets, whose masses depend strongly on the functional and the U."}, "notes": ["A carrier's mass is the harmonic mean over directions.", "The distance to the next band is the least at one k-point, among the states within 0.1 eV of the edge.", "A density-of-states mass is that of one band with both spins which would hold as many carriers.", "The moments are held in their order, which a real crystal may have lost at 300 K. Another order, even of nearly the same energy, can halve or double a heavy mass.", "These masses can depend strongly on the U, and with the same U two codes differed by a quarter in one of our tests. Real carriers in such a crystal may hop as small polarons, which are left out.", "Coordinates of k are in the reciprocal axes of the conventional cell.", "The remaining notes are on the crystal's structure and ground state.", "In our tests on oxides, the gap in r²SCAN with a U missed measured ones by 0.5 eV on average, and was about as often too wide as too narrow.", "r²SCAN+U can choose the wrong magnetic order, or give one to a crystal that really has none."], "caution": "Some of these results are doubtful; see the notes after them.", "structure": {"cell": {"a": 9.417, "b": 5.428, "c": 5.477, "beta": 125.46}, "sites": [["Sr", "2a", 0, 0, 0], ["La", "2a", 0.4993, 0, 0.4966], ["Co", "2a", 0.75, 0, 0.2497], ["Fe", "2a", 0.2496, 0, 0.7493], ["O", "2a", 0.5025, 0, 0.9518], ["O", "2a", 0.9969, 0, 0.5355], ["O", "4b", 0.2261, 0.2569, 0.4754], ["O", "4b", 0.2732, 0.2499, 0.0308]], "relaxed_in": "r²SCAN+U (U = 2.3 eV on Co and 2.5 eV on Fe)", "starting_structure": "a calculated one from the Materials Project"}, "values": {"electron_mass_mₑ": 0.7, "electron_masses_by_direction_mₑ": {"along b": 0.5, "along c": 0.58, "normal to the bc plane": 1.6}, "electron_density_of_states_mass_mₑ": 0.78, "effective_density_of_conduction_states_at_300_K_per_cm3": 1.7e+19, "conduction_bottom_at": "near k = (0.86, 0, 0)", "distance_to_the_next_conduction_band_of_its_spin_eV": 1.89, "distance_to_the_conduction_bottom_of_the_other_spin_eV": 0.74, "hole_mass_mₑ": 0.47, "hole_masses_by_direction_mₑ": {"at 17° from c": 0.43, "at 17° from the normal to the bc plane": 0.47, "along b": 0.5}, "hole_density_of_states_mass_mₑ": 1.7, "effective_density_of_valence_states_at_300_K_per_cm3": 5.8e+19, "valence_top_at": "zone-boundary point k = (1, 0, −0.5)", "distance_to_the_next_valence_band_of_its_spin_eV": 0.0, "distance_to_the_valence_top_of_the_other_spin_eV": 0.56}, "ground_state": {"method": "r²SCAN+U", "program": "dft", "energy_above_hull_meV_per_atom": 2, "magnetic_order": "ferromagnetic"}, "notes_on_the_results": {"notes": ["HSE06 puts the conduction bottom at zone-boundary point k = (1, 0, 0), so the electrons' masses may differ from these.", "The gap of these bands, 0.18 eV, is well under HSE06's, 0.88, but HSE06 can overstate the gaps of such compounds, so either may be the nearer.", "The real crystal may be a metal, without these band edges.", "The remaining notes are on the crystal's structure and ground state.", "The crystal's relaxation began in space group R3m with 20 atoms in the primitive cell, and didn't keep that symmetry."]}, "run_times": {"this_property": ["r²SCAN+U single point with band energies, 6 runs (10 atoms, 7×7×7 k-mesh, spin-polarised): from 21 s (bands at 2 k-points) to 77 s (bands at 320 k-points) on 16 vCPUs (AMD EPYC), summing to 3.9 min.", "BoltzTraP2, band interpolation and Boltzmann transport (10 atoms, 3 bands, 673 irreducible k-points): 15 s on 4 vCPUs (Intel Xeon).", "Together these used 64 vCPU-minutes."]}}